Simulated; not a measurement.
{"formula": "Al4Si", "space_group": "I4/m", "property": "Bader charges", "method": {"name": "r²SCAN, with Bader's analysis of the density", "program": "our DFT code", "known_error": "In our tests on over 100 crystals, our DFT code's and VASP's mean charges of an element differed by 0.01 e in the median, and by about 0.3 e at most, in perchlorates, where our DFT code's match a calculation with all the electrons."}, "notes": ["A Bader charge is not an oxidation state: in a salt it's usually smaller, and in an alloy it also counts how the atoms share the space.", "Our own script averages the atoms' charges, and gives any maximum of the density on a bond between two like atoms of a non-metal or metalloid to those atoms.", "Electrons between the atoms, as in an electride, count as an atom's unless the density has a maximum there."], "structure": {"cell": {"a": 6.294, "c": 3.891}, "sites": [["Al", "8h", 0.2013, 0.4002, 0], ["Si", "2a", 0, 0, 0]], "relaxed_in": "r²SCAN", "starting_structure": "a calculated one from the Alexandria database"}, "values": {"mean_charges_e": {"Al": 0.4, "Si": -1.61}, "mean_basin_volumes_Å3": {"Al": 13.6, "Si": 22.8}}, "ground_state": {"method": "r²SCAN", "program": "our DFT code", "energy_above_hull_meV_per_atom": 119, "magnetic_order": "none"}, "run_times": {"this_property": ["Our DFT code, r²SCAN single point with Bader charges (5 atoms, 1,215 k-points): 8 s on 4 vCPUs (AMD EPYC)."]}}